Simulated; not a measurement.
{"formula": "Ca2Pd5Al2Sn", "space_group": "P4/mbm", "property": "plasma frequency and Fermi velocity", "method": {"name": "r²SCAN", "program": "The DFT code and BoltzTraP2 26.3.1", "known_error": "In our tests on 28 metals, its plasma frequencies missed the measured ones by 13% in the median and were mostly too high, most of all in the magnets Fe and FeSn, at 1.7 and 2.6 times the measured."}, "notes": ["BoltzTraP2 interpolated the bands from 405 irreducible k-points. The sums over the Fermi surface are at 300 K, without spin–orbit coupling. The plasma frequency is Drude's, unscreened. All electrons are taken to have one mean free path λ, which isn't calculated. Correlations that make electrons heavier are left out."], "structure": {"cell": {"a": 10.191, "c": 3.521}, "sites": [["Ca", "4g", 0.178, 0.678, 0], ["Pd", "2c", 0, 0.5, 0.5], ["Pd", "8j", 0.0617, 0.2115, 0.5], ["Al", "4g", 0.3801, 0.8801, 0], ["Sn", "2a", 0, 0, 0]], "relaxed_in": "r²SCAN", "starting_structure": "a calculated one from the Alexandria database"}, "values": {"plasma_frequency_eV": 4.14, "rms_fermi_velocity_1e5_m_per_s": 5.39, "resistivity_times_mean_free_path_1e-16_ohm_m2": 17.2, "lowest_plasma_frequency_eV": 3.64, "highest_plasma_frequency_eV": 4.98, "resistivity_times_mean_free_path_along_best_axis_1e-16_ohm_m2": 12.8, "resistivity_times_mean_free_path_along_worst_axis_1e-16_ohm_m2": 20.9}, "ground_state": {"method": "r²SCAN", "program": "dft", "energy_above_hull_meV_per_atom": 103, "magnetic_order": "none"}, "notes_on_the_results": {"notes": ["The plasma frequency is 3.64 eV in the ab plane and 4.98 along c, with a root mean square of 4.14. On their own k-mesh, these sums have 0.41 states per eV and atom at the Fermi level.", "The resistivity times λ is 20.9 × 10⁻¹⁶ Ω m² in the ab plane and 12.8 along c, with a harmonic mean of 17.2."]}, "run_times": {"this_property": ["r²SCAN single point with band energies, 7 runs (20 atoms, 126 k-points): from 24 s (bands at 36 k-points) to 1.7 min (bands at 320 k-points) on 16 vCPUs (Intel Xeon), summing to 6.4 min.", "BoltzTraP2, band interpolation and Boltzmann transport, 4 runs (20 atoms): from 4 s (10 bands, 36 irreducible k-points) to 8 s (12 bands, 405 irreducible k-points) on 4 vCPUs (AMD EPYC), summing to 22 s.", "Together these used 1.7 vCPU-hours."]}}